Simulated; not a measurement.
{"formula": "Cs2ReO2F4", "space_group": "C2/m", "property": "refractive index and optical absorption", "method": {"name": "r²SCAN by independent particles, moved to HSE06's gap, without excitons, local fields, phonons or spin–orbit coupling", "program": "dft", "known_error": "We have no test on magnets, and in our tests on 54 other crystals with direct gaps over 1.2 eV, it missed the refractive index measured below the gap by 3% on average."}, "notes": ["In a magnet one shift for all transitions is crude, and those within an ion's own shell, which colour many such crystals, are missing. If p, d or f levels of Re form a band edge, spin–orbit coupling mixes them, which can brighten a weak or forbidden transition, though not one that parity forbids, and can shrink the spread between polarisations.", "Spin–orbit coupling, which is left out, may change the gap and this spectrum.", "The onsets share the error of HSE06's gap. In our one test on a magnet of a 4d or 5d metal HSE06's gap was about 2 eV wider than the measured one, and in 44 magnetic insulators of 3d metals it missed by 0.7 eV on average.", "Coordinates of k are in the reciprocal axes of the conventional cell.", "The remaining notes are on the crystal's structure and ground state.", "The magnetic orders were compared without spin–orbit coupling, which is strong on Re, and can change which is lowest.", "r²SCAN can choose the wrong magnetic order, or give one to a crystal that really has none."], "caution": "Some of these results are doubtful; see the notes after them.", "structure": {"cell": {"a": 10.847, "b": 6.288, "c": 5.003, "beta": 91.09}, "sites": [["Cs", "4i", 0.3303, 0, 0.6979], ["Re", "2a", 0, 0, 0], ["O", "4i", 0.1359, 0, 0.2014], ["F", "8j", 0.0711, 0.2261, 0.7829]], "relaxed_in": "r²SCAN", "starting_structure": "a calculated one, made by putting other elements into a structure from the Materials Project or the Crystallography Open Database and relaxing it with the learned potential PET-OMat"}, "values": {"refractive_index_at_long_wavelengths": 1.72, "electronic_permittivity": 2.94, "refractive_index_at_589_nm": 1.75, "refractive_index_at_589_nm_by_polarisation": {"at 33° from c": 1.59, "along b": 1.62, "at 34° from a": 2.0}, "birefringence_at_long_wavelengths": 0.363, "birefringence_at_589_nm": 0.406, "abbe_number": 32, "onset_of_direct_absorption_at_1_per_μm_eV": 4.01, "onset_above_band_gap_eV": 0.68, "onset_of_direct_absorption_at_10_per_μm_eV": 5.78, "direct_absorption_at_589_nm_per_μm": 0, "efficiency_of_an_ideal_solar_cell_0.5_μm_thick_by_direct_absorption_percent": 0.0}, "ground_state": {"method": "r²SCAN", "program": "dft", "energy_above_hull_meV_per_atom": 67, "magnetic_order": "ferromagnetic", "kind_of_order_is_decided_in_this_method": false}, "notes_on_the_results": {"notes": ["Every transition is moved up by 1.42 eV, which makes the least direct gap 3.83 eV, as in HSE06. The band gap in HSE06 is 3.33 eV, and without a phonon or the flip of a spin nothing is absorbed between the two.", "The transition across r²SCAN's least direct gap, at the zone-boundary point k = (0.5, 0.5, −0.5), is forbidden or nearly so: its Kane energy 2|p|²/m is under 0.01 eV. The first transition at that point whose mean Kane energy is 1 eV or more lies 2.09 eV higher.", "Some polarisation reaches 1 per μm at 3.97 eV, but from 4.15 to 5.00 eV none does, and only at 5.62 eV do they all. The first polarisation lies nearly perpendicular to the ab plane and the last nearly perpendicular to the bc plane, 70° apart. In between, the strongest absorption falls back to 0.00 per μm, at 4.33 eV.", "Up to 11 eV, the mean ε₂, smoothed by 0.1 eV, has 6 peaks, of which the lowest in energy and the most prominent are 8.1 at 5.9 eV, 6.9 at 6.4 eV, 1.4 at 7.3 eV and 1.3 at 8.3 eV.", "A weaker band lies below the main absorption, and the onset at 1 per μm may be either's.", "The remaining notes are on the crystal's structure and ground state.", "The magnetic order is undecided, since the lowest states are too close to rank with confidence.", "The gap depends on the order: in r²SCAN and on the same k-points, another state, with opposed spins and no net moment, has a gap that is 0.07 eV wider.", "Without a U, the gap in r²SCAN of a compound with moments on an open d shell can be several times too narrow."]}, "run_times": {"this_property": ["HSE06 single point with band energies (9 atoms, 50 k-points, bands at 5 k-points, spin-polarised): 10 s on 16 vCPUs (AMD EPYC).", "r²SCAN single point with independent-particle optics (9 atoms, 240 k-points, 120-point k-mesh for the optics, 76 bands, k·p interpolation between the k-points, spin-polarised): 30 s on 16 vCPUs (Intel Xeon).", "r²SCAN single point with independent-particle optics (9 atoms, 240 k-points, 1 k-point for the optics, 20 empty bands, spin-polarised): 21 s on 16 vCPUs (Intel Xeon).", "Together these used 16 vCPU-minutes."]}}